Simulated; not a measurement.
{"formula": "Ca2Ir3Zn", "space_group": "R-3m", "property": "relaxed structure and formation energy", "method": {"name": "r²SCAN", "program": "dft", "known_error": "On alloys and other crystals with few anions or none in our tests, it missed measured formation enthalpies by 0.05 eV per atom and volumes by 1.5% on average. Its competing phases and elements may have used any of our builds. Put on one zero, their energies agreed within 0.13 meV per atom in nine of ten, but about one magnetic run in fifty ended in another state."}, "notes": ["A learned potential took the relaxation's first steps, and DFT finished it. No distortion of lower symmetry was looked for, except any that an order of spins or orbitals brings, so the crystal may be unstable against one.", "The values with spin–orbit coupling rest on a further run, with no atom moved and the spins started along c. All the others leave it out.", "The hull is built from a list of measured and predicted phases of these elements, in the same method. Most of those were relaxed by a learned potential and then loosely by DFT, which in a few left the potential's cell as it was.", "In our tests the cohesive energies of 22 transition metals missed by 0.4 eV per atom on average, and a compound carries its elements' errors in proportion.", "The states at the Fermi level are averaged over about 0.1 eV.", "The formation energy is relative to fcc Ca, fcc Ir and hcp Zn."], "caution": "Some of these results are doubtful; see the notes after them.", "structure": {"cell": {"a": 5.39, "c": 12.699}, "sites": [["Ca", "6c", 0, 0, 0.3774], ["Ir", "9d", 0.5, 0, 0.5], ["Zn", "3a", 0, 0, 0]], "relaxed_in": "r²SCAN", "before_relaxation": {"source": "a calculated one from the Alexandria database", "space_group": "R-3m", "cell": {"a": 5.439, "c": 12.799}, "sites": [["Ca", "6c", 0, 0, 0.377], ["Ir", "9d", 0.5, 0, 0.5], ["Zn", "3a", 0, 0, 0]]}}, "values": {"formation_energy_eV_per_atom": -0.495, "energy_above_hull_meV_per_atom": 76, "cohesive_energy_eV_per_atom": 5.0, "band_gap_eV": 0.0, "states_at_fermi_level_per_eV_per_atom": 0.65, "unenhanced_sommerfeld_coefficient_mJ_per_K2_per_mol_of_atoms": 1.53, "density_g_per_cm3": 11.26, "volume_Å3_per_atom": 17.75, "magnetic_order": "antiferromagnetic", "kind_of_order_is_decided_in_this_method": false, "net_moment_μB_per_formula_unit": 0.0, "formation_energy_with_spin_orbit_eV_per_atom": -0.503, "band_gap_with_spin_orbit_eV": 0.0, "states_at_fermi_level_with_spin_orbit_per_eV_per_atom": 0.61, "dimensions_of_bonding": 3, "is_polar": false, "nearest_neighbours_Å": {"Ir–Zn": 2.63, "Ca–Ir": 3.1}, "neighbours": {"Ca": "9 Ir (3 at 3.10 and 6 at 3.11 Å), 4 Ca (1 at 3.11 and 3 at 3.31 Å) and 3 Zn at 3.16 Å", "Ir": "2 Zn at 2.63 Å, 4 Ir at 2.69 Å and 6 Ca (2 at 3.10 and 4 at 3.11 Å) [icosahedron]", "Zn": "6 Ir at 2.63 Å and 6 Ca at 3.16 Å [icosahedron]"}, "lowest_mixture_of_other_formulas": [{"formula": "CaIr2", "space_group": "P6_3/mmc", "share_of_atoms": 0.571, "formation_energy_eV_per_atom": -0.545, "structure_is_by_analogy": true}, {"formula": "Ca4Ir3Zn3", "space_group": "Cm", "share_of_atoms": 0.238, "formation_energy_eV_per_atom": -0.494, "structure_is_from": "our own calculations"}, {"formula": "CaIrZn2", "space_group": "Pnma", "share_of_atoms": 0.191, "formation_energy_eV_per_atom": -0.457, "structure_is_by_analogy": true}], "energy_above_that_mixture_meV_per_atom": 21}, "notes_on_the_results": {"notes": ["The crystal lies 76 meV per atom above another structure of this formula, one from our own calculations in space group Pmna. That structure has a formation energy of −0.571 eV per atom and 17.8 Å³ per atom, and is listed with 12 atoms in its primitive cell. On its own mesh of k-points, that structure's gap is zero in r²SCAN.", "The magnetic order is undecided, since the lowest states are too close to rank with confidence. DFT often gives a metal weak moments that the real one lacks, so this one's may not be real.", "The moments vanish in a run with spin–orbit coupling, so the magnetic order that is given may exist only without it."]}, "run_times": {"relaxation_and_ground_state": ["The learned potential PET-MAD, first guess at the structure, which DFT may not use (6 atoms): 12 s on 4 vCPUs (AMD EPYC).", "r²SCAN single point, 8 runs: from 7 s (6 atoms, 108 k-points, spin-polarised) to 26 s (6 atoms, 1,024 k-points, spin-polarised) on 4 vCPUs (AMD EPYC), summing to 1.8 min.", "r²SCAN single point, 5 runs (12 atoms, spin-polarised): from 8 s to 14 s (both of those: 200 k-points, light settings) on 16 vCPUs (AMD EPYC), summing to 61 s.", "r²SCAN relaxation, 3 runs (spin-polarised): from 9 s (6 atoms, 7×7×7 k-mesh, 5 steps) to 17 s (12 atoms, 512 k-points, 4 steps) on 16 vCPUs (AMD EPYC), summing to 39 s.", "r²SCAN single point with band energies (12 atoms, 512 k-points, bands at 150 k-points, spin-polarised): 21 s on 16 vCPUs (AMD EPYC).", "r²SCAN single point with density of states (12 atoms, 108 k-points, 864-point k-mesh for the density of states, spin-polarised): 15 s on 16 vCPUs (AMD EPYC).", "r²SCAN+SOC single point with density of states, 2 runs (12 atoms, 108 k-points, 864-point k-mesh for the density of states): 57 to 59 s each on 16 vCPUs (AMD EPYC).", "r²SCAN+SOC single point with density of states (12 atoms, 108 k-points, 864-point k-mesh for the density of states): 4.0 min on 16 vCPUs (AMD EPYC).", "Together these used 2.3 vCPU-hours."]}}